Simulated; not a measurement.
{"formula": "Ag2MnAuCl8", "space_group": "P-1", "property": "relaxed structure and formation energy", "method": {"name": "r²SCAN+U (U = 1.7 eV on Mn)", "program": "dft", "known_error": "On oxides and halides with a U in our tests, it missed measured formation enthalpies by 0.03 eV per atom and volumes by 1% on average. Its competing phases and elements may have used any of our builds. Put on one zero, their energies agreed within 0.13 meV per atom in nine of ten, but about one magnetic run in fifty ended in another state."}, "notes": ["DFT took every step of the relaxation. No distortion of lower symmetry was looked for, except any that an order of spins or orbitals brings, so the crystal may be unstable against one.", "The values with spin–orbit coupling rest on a further run, with no atom moved and the spins started along c. All the others leave it out.", "The hull is built from a list of measured and predicted phases of these elements, in the same method. Most of those were relaxed by a learned potential and then loosely by DFT, which in a few left the potential's cell as it was.", "The energies of the metals with a U, and of O₂, F₂ and Cl₂, each have a shift that is fitted to measured formation enthalpies.", "A label such as Cl1 counts that element's sites, in the structure's order.", "The formation energy is relative to fcc Ag, Mn's fitted energy, fcc Au and Cl₂'s fitted energy.", "Our list of phases has no other structure of this formula, so none was compared.", "In our tests on five chlorides and bromides, the gap in r²SCAN with a U was up to 1.5 eV too narrow.", "r²SCAN+U can choose the wrong magnetic order, or give one to a crystal that really has none."], "caution": "Some of these results are doubtful; see the notes after them.", "values": {"formation_energy_eV_per_atom": -0.767, "energy_above_hull_meV_per_atom": 33, "band_gap_eV": 0.24, "gap_is_direct": false, "least_direct_gap_eV": 0.34, "density_g_per_cm3": 4.34, "volume_Å3_per_atom": 23.94, "magnetic_order": "ferromagnetic", "kind_of_order_is_decided_in_this_method": false, "net_moment_μB_per_formula_unit": 4.0, "formation_energy_with_spin_orbit_eV_per_atom": -0.77, "band_gap_with_spin_orbit_eV": 0.26, "dimensions_of_bonding": 3, "is_polar": false, "nearest_neighbours_Å": {"Mn–Cl": 2.28, "Au–Cl": 2.33, "Ag–Cl": 2.6}, "neighbours": {"Ag": "6 Cl at 2.60 to 2.80 Å [AgCl₆ octahedron, angles 79 to 110°]", "Mn": "6 Cl (2 at 2.28, 2 at 2.32 and 2 at 2.84 Å) [MnCl₆ octahedron, uneven bonds, angles 87 to 93°]", "Au": "6 Cl (2 at 2.33, 2 at 2.34 and 2 at 3.26 Å) [AuCl₄ square]", "Cl1": "1 Au at 2.33 Å, 1 Ag at 2.80 Å and 1 Mn at 2.84 Å", "Cl2": "1 Mn at 2.28 Å, 1 Ag at 2.71 Å (Mn–Cl–Ag 136°) and 1 Au at 3.26 Å", "Cl3": "1 Mn at 2.32 Å and 2 Ag at 2.60 and 2.74 Å", "Cl4": "1 Au at 2.34 Å and 2 Ag at 2.66 and 2.75 Å"}, "lowest_mixture_of_other_formulas": [{"formula": "AgAuCl4", "space_group": "C2/c", "share_of_atoms": 0.5, "formation_energy_eV_per_atom": -0.525, "structure_is_from": "the Materials Project"}, {"formula": "Ag3Cl5", "space_group": "C2/m", "share_of_atoms": 0.222, "formation_energy_eV_per_atom": -0.569, "structure_is_by_analogy": true}, {"formula": "MnCl2", "space_group": "R-3m", "share_of_atoms": 0.167, "formation_energy_eV_per_atom": -1.637, "structure_is_from": "the Materials Project"}, {"formula": "MnCl3", "space_group": "P-1", "share_of_atoms": 0.111, "formation_energy_eV_per_atom": -1.249, "structure_is_by_analogy": true}], "energy_above_that_mixture_meV_per_atom": 33, "lower_form_from_a_second_start": {"space_group": "P-1", "cell": {"a": 6.29, "b": 6.649, "c": 8.15, "alpha": 78.17, "beta": 91.02, "gamma": 72.12}, "sites": [["Ag", "2i", 0.2923, 0.456, 0.8465], ["Mn", "1a", 0, 0, 0], ["Au", "1b", 0, 0, 0.5], ["Cl", "2i", 0.1632, 0.1194, 0.2636], ["Cl", "2i", 0.2685, 0.0856, 0.839], ["Cl", "2i", 0.24, 0.6438, 0.0924], ["Cl", "2i", 0.2725, 0.666, 0.5419]]}}, "structure": {"cell": {"a": 5.926, "b": 6.044, "c": 8.146, "alpha": 84.17, "beta": 83.59, "gamma": 84.32}, "sites": [["Ag", "2i", 0.4756, 0.5329, 0.7546], ["Mn", "1a", 0, 0, 0], ["Au", "1b", 0, 0, 0.5], ["Cl", "2i", 0.1922, 0.1658, 0.2615], ["Cl", "2i", 0.2516, 0.1574, 0.7995], ["Cl", "2i", 0.2468, 0.6778, 0.0199], ["Cl", "2i", 0.2623, 0.6846, 0.4902]], "relaxed_in": "r²SCAN+U (U = 1.7 eV on Mn)", "before_relaxation": {"source": "a calculated one from the Alexandria database", "space_group": "P-1", "cell": {"a": 5.987, "b": 6.116, "c": 8.31, "alpha": 83.65, "beta": 82.59, "gamma": 83.47}, "sites": [["Ag", "2i", 0.4791, 0.5311, 0.7543], ["Mn", "1a", 0, 0, 0], ["Au", "1b", 0, 0, 0.5], ["Cl", "2i", 0.1915, 0.1631, 0.2604], ["Cl", "2i", 0.2455, 0.1574, 0.8054], ["Cl", "2i", 0.2457, 0.6824, 0.0152], ["Cl", "2i", 0.2659, 0.6835, 0.491]]}}, "notes_on_the_results": {"notes": ["Through its 6 Cl, Ag shares edges with 2 Ag, and corners with 4 Mn and 4 Au. Through its 6 Cl, Mn shares edges with 2 Au, and corners with 8 Ag. Through its 6 Cl, Au shares edges with 2 Mn, and corners with 8 Ag.", "Started from a learned potential's guess instead, DFT relaxes the crystal into another form, with space group P-1 and 26.36 Å³ per atom, which is 6 meV per atom lower, and which the energy above the hull doesn't count. That form is ferromagnetic, with moments of up to 3.84 μB within atomic spheres.", "Neighbours in that form: Ag has 5 Cl (4 at 2.53 to 2.82 and 1 at 3.30 Å) [1 more Cl at 3.63 Å]. Mn has 6 Cl (2 at 2.29, 2 at 2.34 and 2 at 2.72 Å) [MnCl₆ octahedron, uneven bonds]. Au has 4 Cl at 2.31 Å [AuCl₄ square]. Cl1 has 1 Au at 2.31 Å, 1 Mn at 2.72 Å (Au–Cl–Mn 108°) and 1 Ag at 3.30 Å. Cl2 has 1 Mn at 2.29 Å and 1 Ag at 2.53 Å (Mn–Cl–Ag 113°). Cl3 has 1 Mn at 2.34 Å and 2 Ag at 2.55 and 2.82 Å. Cl4 has 1 Au at 2.31 Å and 1 Ag at 2.57 Å (Au–Cl–Ag 110°). The shortest Ag–Ag distance is 3.84 Å, Ag–Mn 3.99 Å and Ag–Au 4.00 Å.", "The other values and the later notes are of the crystal, and not of that form.", "The magnetic order is undecided, since the lowest states are too close to rank with confidence.", "The gap depends on the order: in r²SCAN+U and on the same k-points, another state, with opposed spins and no net moment, has a gap that is 0.18 eV wider.", "Occupations of the d shells' natural orbitals, out of 1 for each spin, with U = 1.7 eV on Mn: Mn, majority 1.00 × 3, 0.99, 0.68 and minority 0.24, 0.09, 0.07, 0.06, 0.05.", "The electrons with a U may settle in several states, and this is the lowest that a search found in this cell.", "The band gap is indirect, from a point near k = (0.25, 0.26, −0.02) to a point near k = (0.34, 0.32, −0.4). Both edges of the gap belong to the majority spin. The least direct gap within one spin lies at a point near k = (0.41, 0.41, −0.17). Here k is in the reciprocal axes of the conventional cell.", "Spin–orbit coupling changes the gap by at most a third, and on average narrows the direct gaps by under a third of the least one, so the bands are taken not to be inverted by it."]}, "run_times": {"relaxation_and_ground_state": ["The learned potential PET-OMat, first guess at the structure, which DFT may not use (12 atoms): 16 s on 4 vCPUs (Intel Xeon).", "r²SCAN+U single point, 8 runs (12 atoms, spin-polarised): from 21 s (18 k-points, light settings) to 38 s (36 k-points) on 4 vCPUs (Intel Xeon), summing to 3.7 min.", "r²SCAN+U single point, 30 runs (spin-polarised): from 12 s (12 atoms, 72 k-points, light settings) to 63 s (24 atoms, 72 k-points) on 16 vCPUs (Intel Xeon), summing to 15 min.", "r²SCAN+U search for the lowest filling of the orbitals, 4 runs (12 atoms, spin-polarised, light settings): from 26 s (8 k-points) to 31 s (12 k-points) on 4 vCPUs (Intel Xeon), summing to 1.9 min.", "r²SCAN+U relaxation, 3 runs (12 atoms, spin-polarised): from 17 s (32 k-points, 4 steps) to 2.5 min (60 k-points, 12 steps) on 16 vCPUs (Intel Xeon), summing to 3.7 min.", "r²SCAN+U single point with band energies, 5 runs (12 atoms, spin-polarised): from 12 s (48 k-points, bands at 22 k-points) to 45 s (144 k-points, bands at 93 k-points) on 16 vCPUs (Intel Xeon), summing to 2.8 min.", "r²SCAN+U+SOC single point with band energies, 2 runs (12 atoms, 48 k-points): 32 s (with a search for the band edges over many further k-points) and 44 s (bands at 22 k-points) on 16 vCPUs (Intel Xeon).", "Together these used 6.5 vCPU-hours."]}}